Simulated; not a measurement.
{"formula": "Ag4HfTe4", "space_group": "I-42m", "property": "electric field gradients and quadrupole couplings", "method": {"name": "r²SCAN+rVV10", "program": "dft", "known_error": "In our tests on 74 crystals, 83 quadrupole couplings of various elements lay typically 10% from the measured ones, and within 25% four times in five, though small ones can be far off."}, "notes": ["The gradients are for atoms at rest. Vzz is the tensor's principal value of largest size. A coupling is the size of eQVzz/h, for the isotope's tabulated quadrupole moment Q (Stone, IAEA, INDC(NDS)-0833, 2021). A site's number counts its element's sites in the structure's order.", "Spin–orbit coupling is left out, which can move the gradients at and beside Hf and Te. In our tests it moved some heavy elements' by next to nothing, and Bi's in Bi₂Se₃ by over half.", "The remaining notes are on the crystal's structure and ground state.", "r²SCAN+rVV10 puts Cu's and Ag's filled d levels too high, so such a compound's gap is typically 0.6 to 1.1 eV too narrow, and can close.", "With spin–orbit coupling a gap in r²SCAN+rVV10 is usually too narrow, so it needn't be nearer the real one than the gap without."], "caution": "Some of these results are doubtful; see the notes after them.", "values": {"sites": {"Ag1": {"Vzz_1e21_V_per_m2": -2.94, "asymmetry": 0.11}, "Ag2": {"Vzz_1e21_V_per_m2": -2.6, "asymmetry": 0.97}, "Hf": {"Vzz_1e21_V_per_m2": 0.76, "asymmetry": 0.0, "Vzz_axis": "along c", "isotope": "177Hf", "quadrupole_coupling_size_MHz": 61.6, "highest_NQR_line_MHz": 13.2}, "Te": {"Vzz_1e21_V_per_m2": -3.84, "asymmetry": 0.56}}}, "structure": {"cell": {"a": 6.438, "c": 12.875}, "sites": [["Ag", "4c", 0, 0.5, 0], ["Ag", "4e", 0, 0, 0.2443], ["Hf", "2a", 0, 0, 0], ["Te", "8i", 0.2494, 0.2494, 0.1236]], "relaxed_in": "r²SCAN+rVV10", "starting_structure": "a calculated one from the Alexandria database"}, "ground_state": {"method": "r²SCAN+rVV10", "program": "dft", "energy_above_hull_meV_per_atom": 60, "magnetic_order": "none"}, "notes_on_the_results": {"notes": ["Where the asymmetry is near 1, Vzz's sign and axis say little."]}, "run_times": {"this_property": ["r²SCAN+rVV10 single point with electric field gradients (9 atoms, 147 k-points): 24 s on 4 vCPUs (AMD EPYC)."]}}